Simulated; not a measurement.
{"formula": "Sr3Pt2Ga9", "space_group": "Immm", "property": "Bader charges", "method": {"name": "r²SCAN, with Bader's analysis of the density", "program": "our DFT code", "known_error": "In our tests on over 100 crystals, our DFT code's and VASP's mean charges of an element differed by 0.01 e in the median, and by about 0.3 e at most, in perchlorates, where our DFT code's match a calculation with all the electrons."}, "notes": ["Sites are numbered by element in the order of the structure's list, and are given only where an element's atoms differ by 0.05 e or more.", "A Bader charge is not an oxidation state: in a salt it's usually smaller, and in an alloy it also counts how the atoms share the space.", "Our own script averages the atoms' charges, and gives any maximum of the density on a bond between two like atoms of a non-metal or metalloid to those atoms.", "Electrons between the atoms, as in an electride, count as an atom's unless the density has a maximum there.", "The values leave out spin–orbit coupling."], "structure": {"cell": {"a": 4.36, "b": 10.313, "c": 12.673}, "sites": [["Sr", "2a", 0, 0, 0], ["Sr", "4i", 0, 0, 0.3184], ["Pt", "4h", 0, 0.2369, 0.5], ["Ga", "2d", 0.5, 0, 0.5], ["Ga", "8l", 0, 0.2809, 0.1213], ["Ga", "8l", 0, 0.3613, 0.3268]], "relaxed_in": "r²SCAN", "starting_structure": "a calculated one from the Alexandria database"}, "values": {"mean_charges_e": {"Sr": 1.34, "Pt": -1.3, "Ga": -0.16}, "charges_of_unlike_sites_e": {"Ga1": -0.26, "Ga2": -0.05, "Ga3": -0.23}, "mean_basin_volumes_Å3": {"Sr": 18.2, "Pt": 25.4, "Ga": 20.0}}, "ground_state": {"method": "r²SCAN", "program": "our DFT code", "energy_above_hull_meV_per_atom": 91, "magnetic_order": "none"}, "run_times": {"this_property": ["Our DFT code, r²SCAN single point with Bader charges (14 atoms, 324 k-points): 37 s on 16 vCPUs (Intel Xeon)."]}}